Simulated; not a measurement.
{"formula": "PbVO3", "space_group": "Pm-3m", "property": "plasma frequency and Fermi velocity", "method": {"name": "r²SCAN+U (U = 1 eV on V)", "program": "The DFT code and BoltzTraP2 26.3.1", "known_error": "In our tests on 28 metals, its plasma frequencies missed the measured ones by 13% in the median and were mostly too high, most of all in the magnets Fe and FeSn, at 1.7 and 2.6 times the measured."}, "notes": ["BoltzTraP2 interpolated the bands from 140 irreducible k-points. The sums over the Fermi surface are at 300 K, without spin–orbit coupling. The plasma frequency is Drude's, unscreened. All electrons are taken to have one mean free path λ, which isn't calculated. Correlations that make electrons heavier are left out.", "These figures depend on the U, and this method can leave a real Mott insulator metallic.", "These are the figures of the magnetic order that is given, and can change much with that order.", "The remaining notes are on the crystal's structure and ground state.", "A real form can lie above another if it is made at high pressure or temperature. DFT can also misrank two forms, as r²SCAN puts rutile above anatase, and hcp Co above bcc.", "r²SCAN+U can choose the wrong magnetic order, or give one to a crystal that really has none.", "A U can give moments to a compound with one d electron that really has none, as it does the metal SrVO₃, and VO₂, whose ions really pair."], "caution": "The crystal's structure or ground state is in some doubt; see the notes after the results.", "structure": {"cell": {"a": 3.877}, "sites": [["Pb", "1a", 0, 0, 0], ["V", "1b", 0.5, 0.5, 0.5], ["O", "3c", 0, 0.5, 0.5]], "relaxed_in": "r²SCAN+U (U = 1 eV on V)", "starting_structure": "a calculated one from the Materials Project"}, "values": {"plasma_frequency_eV": 3.19, "rms_fermi_velocity_1e5_m_per_s": 3.93, "resistivity_times_mean_free_path_1e-16_ohm_m2": 19.2, "spin_polarisation_of_current_percent": 100}, "ground_state": {"method": "r²SCAN+U", "program": "dft", "energy_above_hull_meV_per_atom": 90, "magnetic_order": "ferromagnetic"}, "notes_on_the_results": {"notes": ["The mean plasma frequency is 3.19 eV for the majority spin and 0.00 eV for the minority spin, which add in squares. In these sums the two spins have 0.29 and 0.00 states per eV and atom. With one relaxation time, the current's spin polarisation is 100%, in favour of the majority spin.", "The remaining notes are on the crystal's structure and ground state.", "Another structure of this formula, a measured one (COD 4000425) in space group P4mm, lies 75 meV per atom below the crystal.", "The V ions lie on a symmetry axis and, by a rough count from the net moment, may have their d level partly filled, and no run started from a Jahn–Teller distortion that alternates from ion to ion. So r²SCAN+U could have missed a gap that needs such a distortion, or an order of the orbitals or charges.", "The crystal comes out as a metal with its U, which suits insulators: a U favours moments, and an order of charges or orbitals that would open a gap can be missed."]}, "run_times": {"this_property": ["r²SCAN+U single point with band energies, 2 runs (5 atoms, 2,048 k-points, spin-polarised): 9 s (bands at 60 k-points) and 13 s (bands at 140 k-points) on 4 vCPUs (AMD EPYC).", "r²SCAN+U single point with band energies (5 atoms, 2,048 k-points, bands at 320 k-points, spin-polarised): 8 s on 16 vCPUs (AMD EPYC).", "BoltzTraP2, band interpolation and Boltzmann transport, 2 runs (5 atoms, 3 bands): 4 s (60 irreducible k-points) and 5 s (140 irreducible k-points) on 4 vCPUs (AMD EPYC).", "Together these used 4.2 vCPU-minutes."]}}